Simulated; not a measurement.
{"material": "amorphous SiO₂/largely crystalline HfO₂ with an oxide layer of 75% Rb and 25% Ge", "family": "dipole layers between amorphous silica and largely crystalline hafnia", "design": {"dopant": "Rb", "codopant": "Ge", "share": 25}, "added_cations_1e14_per_cm2": {"Ge": 1.81, "Rb": 5.44}, "method": "Learned potentials made this structure. NEP89 quenched the two films, and PET-MAD relaxed them, and then, with every mass set to 25 u, melted the middle of the stack at 5000 K, held it at 3200 K for 4.5 ps, cooled it to 1400 K in 9 ps and then to 100 K, and relaxed it. r²SCAN at 500 eV (PAW, Γ point, dipole correction) then relaxed it for up to 12 steps, towards 0.12 eV/Å. Atoms tagged 0 stayed where the potentials put them, and those tagged 2 moved as one body. The undoped stacks' and crystalline oxides' values were calculated beforehand in the DFT code, with the same PAW files. A threshold shift is the vacuum step of a blank, which is the same stack with a layer of HfO₂, less this stack's.", "check_against_measurements": "This method missed its check: for six elements, differences between mean shifts were 0.32 V off, where 0.25 was allowed and predicting no change gives 0.44. That supports a large change's direction, and not its size. The other quantities are unchecked. No measured shift was compared for Ge. No measured shift was compared for Rb.", "limits": "There is no silicon channel, gate metal or fixed charge, and the layer was put at the interface by hand. The potentials have no explicit long-range electrostatics. PET-MAD's energies favour large dipoles more than r²SCAN's do, so it probably exaggerates differences between layers. The slab's free faces can set its gap. The melt's height is fixed by an assumed volume for each oxide, which the added thickness mostly repeats.", "note": "This is one small glass. Its step scatters from glass to glass by 0.6 to 1.2 V, depending on the layer, so only the mean of many is a prediction. A state's shares are as the DFT code divides it among the atoms, and another division would give other shares.", "zero_of_the_shifts": "The blank only adds HfO₂ to HfO₂, which should shift nothing, yet its vacuum step lies 0.26 ± 0.05 V from that of the stack with no layer, for an unknown cause. So the zero of these shifts is unsure by about that much, and those from the blank were mostly more negative than the measured ones.", "threshold_shift_of_all_cells_V": {"mean": -1.638, "standard_error": 0.102, "cells": 123, "mean_from_the_stack_with_no_layer": -1.373}, "r2SCAN": {"vacuum_step_hafnia_less_silica_eV": -0.948, "slab_gap_eV": 4.026, "highest_filled_state_shares": {"O": 0.92, "Si": 0.0, "Hf": 0.04, "Rb": 0.03, "Ge": 0.01}, "lowest_empty_state_shares": {"O": 0.54, "Si": 0.06, "Hf": 0.08, "Rb": 0.28, "Ge": 0.04}, "threshold_shift_V": -0.003, "largest_force_left_eV_per_angstrom": 0.051, "dopants": {"Ge": {"effective_coordination_number": 3.94, "oxygen_bond_angstrom": 1.746, "share_of_its_oxygens_on_Si": 0.14, "share_of_its_oxygens_on_Hf": 0.57}, "Rb": {"effective_coordination_number": 4.96, "oxygen_bond_angstrom": 2.873, "share_of_its_oxygens_on_Si": 0.4, "share_of_its_oxygens_on_Hf": 0.6}}, "Si_O_Si_bridges": 47, "oxygens_on_one_Si": 3, "O_O_bonds": 0}, "structure_from_the_learned_potentials": {"cell_angstrom": [10.5, 10.5, 29.0], "elements": "O O O O Si O O Si O O O Si O O Si O O Si O O O O O O O O O O Si O Si O Si O O Si O Si O O O O Si O Si O O Si O O Si Si Si O O Si O O O O O Si Si O Si Si O Si Si Si O O O O O O O O O O Hf Hf Hf Hf Hf O Hf O O Hf Hf O O O O O O O O Hf O O O Hf Hf O Hf O O Hf Hf O Hf O O Hf O O O O O O Hf O O Hf Hf Hf O O Hf Hf Hf O Hf O O O O O O O O O O Rb O O O Rb O O Rb Ge Rb O Rb Rb Ge", "tags": "010000101011000010001100101101100111011101101010101010001111111000110110212121212221211122121222221122121221111222212111122112112111222211111221111111111111111", "positions_angstrom": [[1.927, 1.31, 7.503], [6.693, 0.272, 11.448], [3.949, 4.829, 5.732], [0.362, 1.265, 5.382], [1.901, 1.433, 5.87], [4.692, 8.739, 5.248], [6.004, 6.823, 11.455], [2.369, 4.428, 5.862], [0.997, 1.383, 11.91], [0.579, 6.617, 7.305], [1.802, 5.619, 11.42], [3.097, 5.306, 12.329], [9.398, 4.539, 7.083], [5.057, 4.369, 7.932], [8.849, 8.543, 5.927], [2.846, 0.21, 5.355], [8.966, 9.366, 11.801], [0.757, 1.27, 8.619], [10.086, 7.746, 5.206], [2.122, 8.178, 5.726], [9.006, 1.56, 11.231], [6.022, 7.691, 13.858], [7.41, 8.107, 5.294], [7.438, 3.297, 8.308], [6.058, 3.381, 10.529], [5.612, 6.641, 6.541], [4.984, 7.772, 9.226], [1.038, 9.105, 11.816], [5.364, 5.053, 6.501], [10.277, 3.922, 11.681], [5.086, 3.196, 11.872], [6.166, 9.104, 7.366], [8.04, 3.655, 6.831], [3.928, 4.261, 11.42], [0.044, 5.25, 9.425], [8.742, 8.702, 8.999], [9.86, 1.13, 7.815], [1.647, 0.006, 11.163], [4.732, 1.624, 11.922], [0.506, 2.553, 9.601], [2.357, 2.89, 5.308], [8.388, 10.238, 9.403], [5.12, 7.674, 12.512], [6.804, 4.389, 6.02], [10.419, 2.355, 11.109], [1.598, 4.3, 7.317], [3.205, 0.004, 11.149], [5.981, 8.136, 6.058], [4.922, 9.21, 12.136], [1.528, 5.65, 5.107], [4.951, 0.113, 11.193], [9.491, 1.085, 6.227], [6.24, 4.087, 9.073], [8.904, 10.156, 5.776], [3.611, 9.394, 7.554], [0.962, 7.053, 5.788], [4.421, 6.221, 15.476], [10.14, 8.29, 9.701], [7.575, 7.907, 9.749], [1.056, 0.067, 9.643], [6.737, 5.599, 9.337], [8.2, 0.122, 10.988], [6.266, 7.028, 9.876], [8.875, 8.168, 7.501], [4.966, 9.235, 8.444], [0.256, 5.11, 7.821], [3.759, 6.785, 12.633], [0.283, 5.388, 11.01], [3.306, 9.262, 5.954], [10.171, 8.358, 11.316], [5.12, 10.388, 9.544], [8.444, 2.309, 6.007], [2.547, 6.55, 23.831], [4.408, 0.373, 18.013], [2.543, 1.301, 23.834], [9.205, 2.285, 18.831], [6.044, 8.99, 23.89], [9.573, 0.182, 20.272], [4.292, 1.34, 21.88], [7.473, 0.021, 18.038], [9.545, 5.179, 22.36], [4.295, 2.594, 23.464], [0.796, 7.842, 23.461], [9.723, 4.208, 18.428], [7.794, 7.843, 23.461], [1.052, 3.234, 19.053], [0.579, 6.9, 19.741], [5.55, 3.469, 16.568], [7.794, 1.343, 21.879], [0.795, 2.592, 23.462], [0.636, 1.339, 19.616], [2.545, 8.991, 23.893], [9.391, 4.282, 16.392], [0.796, 4.064, 22.073], [0.791, 1.342, 21.878], [2.545, 3.742, 23.891], [9.543, 6.547, 23.832], [7.792, 6.592, 21.877], [2.773, 3.94, 16.391], [2.53, 9.719, 17.944], [6.043, 6.549, 23.832], [9.545, 3.738, 23.885], [2.538, 0.477, 20.133], [2.547, 10.429, 22.365], [5.831, 9.368, 18.307], [6.044, 1.3, 23.834], [6.044, 5.179, 22.361], [1.322, 8.348, 18.736], [9.36, 7.798, 20.054], [7.917, 6.5, 19.67], [4.396, 1.379, 19.766], [7.794, 9.316, 22.074], [6.045, 10.429, 22.364], [9.545, 8.987, 23.885], [6.045, 3.741, 23.888], [7.824, 1.064, 19.682], [4.292, 6.59, 21.875], [6.358, 7.731, 19.346], [3.997, 8.483, 18.903], [3.861, 3.172, 19.14], [5.961, 5.383, 20.257], [4.294, 4.064, 22.074], [4.294, 7.841, 23.462], [7.681, 4.624, 18.552], [2.597, 9.367, 16.118], [7.795, 2.594, 23.462], [4.333, 4.297, 15.188], [5.775, 4.067, 18.476], [4.295, 9.314, 22.075], [4.337, 5.572, 18.176], [2.512, 4.481, 18.299], [4.426, 6.762, 19.78], [9.546, 10.429, 22.362], [0.798, 9.315, 22.075], [2.545, 5.178, 22.361], [7.794, 4.065, 22.073], [5.997, 8.556, 16.471], [2.571, 5.771, 20.137], [8.883, 6.672, 17.802], [6.263, 2.396, 19.479], [0.815, 5.596, 18.12], [9.545, 1.297, 23.834], [0.794, 6.59, 21.877], [9.618, 5.221, 20.22], [5.977, 10.482, 20.229], [9.682, 9.159, 16.996], [5.476, 3.638, 13.412], [7.049, 5.842, 15.775], [10.043, 6.724, 11.686], [7.738, 2.053, 16.045], [1.017, 0.581, 17.89], [9.558, 6.855, 14.962], [7.892, 5.4, 12.966], [5.894, 7.131, 15.514], [1.746, 7.113, 14.995], [2.795, 4.608, 13.746], [4.502, 0.056, 14.707], [0.825, 2.945, 14.714], [8.806, 5.974, 16.185]]}, "structure_after_r2SCAN": {"cell_angstrom": [10.5, 10.5, 29.0], "elements": "O O O O Si O O Si O O O Si O O Si O O Si O O O O O O O O O O Si O Si O Si O O Si O Si O O O O Si O Si O O Si O O Si Si Si O O Si O O O O O Si Si O Si Si O Si Si Si O O O O O O O O O O Hf Hf Hf Hf Hf O Hf O O Hf Hf O O O O O O O O Hf O O O Hf Hf O Hf O O Hf Hf O Hf O O Hf O O O O O O Hf O O Hf Hf Hf O O Hf Hf Hf O Hf O O O O O O O O O O Rb O O O Rb O O Rb Ge Rb O Rb Rb Ge", "tags": "010000101011000010001100101101100111011101101010101010001111111000110110212121212221211122121222221122121221111222212111122112112111222211111221111111111111111", "positions_angstrom": [[1.927, 1.31, 7.503], [6.698, 0.194, 11.473], [3.949, 4.829, 5.732], [0.362, 1.265, 5.382], [1.901, 1.433, 5.87], [4.692, 8.739, 5.248], [5.982, 6.786, 11.422], [2.369, 4.428, 5.862], [0.982, 1.358, 11.901], [0.579, 6.617, 7.305], [1.801, 5.547, 11.412], [3.104, 5.227, 12.304], [9.398, 4.539, 7.083], [5.057, 4.369, 7.932], [8.849, 8.543, 5.927], [2.846, 0.21, 5.355], [8.989, 9.352, 11.808], [0.757, 1.27, 8.619], [10.086, 7.746, 5.206], [2.122, 8.178, 5.726], [8.988, 1.54, 11.241], [6.005, 7.657, 13.816], [7.41, 8.107, 5.294], [7.438, 3.297, 8.308], [6.086, 3.363, 10.506], [5.612, 6.641, 6.541], [4.982, 7.765, 9.206], [1.054, 9.084, 11.802], [5.364, 5.053, 6.501], [10.25, 3.896, 11.671], [5.106, 3.162, 11.83], [6.166, 9.104, 7.366], [8.04, 3.655, 6.831], [3.943, 4.214, 11.366], [0.039, 5.234, 9.421], [8.742, 8.691, 9.002], [9.86, 1.13, 7.815], [1.643, -0.011, 11.149], [4.763, 1.593, 11.9], [0.503, 2.543, 9.605], [2.357, 2.89, 5.308], [8.395, 10.227, 9.405], [5.091, 7.624, 12.482], [6.804, 4.389, 6.02], [10.404, 2.333, 11.106], [1.598, 4.3, 7.317], [3.198, 0.011, 11.129], [5.981, 8.136, 6.058], [4.876, 9.156, 12.099], [1.528, 5.65, 5.107], [4.946, 0.077, 11.188], [9.491, 1.085, 6.227], [6.243, 4.086, 9.061], [8.904, 10.156, 5.776], [3.611, 9.394, 7.554], [0.962, 7.053, 5.788], [4.455, 6.103, 15.419], [10.138, 8.276, 9.7], [7.57, 7.904, 9.752], [1.044, 0.056, 9.633], [6.748, 5.598, 9.306], [8.2, 0.09, 10.991], [6.263, 7.018, 9.856], [8.875, 8.168, 7.501], [4.966, 9.235, 8.444], [0.256, 5.11, 7.821], [3.747, 6.714, 12.609], [0.28, 5.357, 11.007], [3.306, 9.262, 5.954], [10.186, 8.334, 11.313], [5.128, 10.385, 9.54], [8.444, 2.309, 6.007], [2.624, 6.397, 23.71], [4.485, 0.216, 17.901], [2.62, 1.147, 23.713], [9.281, 2.128, 18.698], [6.122, 8.837, 23.768], [9.648, 0.03, 20.149], [4.369, 1.187, 21.758], [7.548, -0.124, 17.917], [9.623, 5.026, 22.238], [4.372, 2.44, 23.342], [0.873, 7.689, 23.34], [9.793, 4.052, 18.296], [7.871, 7.69, 23.34], [1.12, 3.071, 18.933], [0.656, 6.74, 19.616], [5.635, 3.316, 16.458], [7.871, 1.19, 21.758], [0.872, 2.439, 23.341], [0.709, 1.176, 19.492], [2.623, 8.837, 23.772], [9.444, 4.144, 16.253], [0.874, 3.911, 21.952], [0.868, 1.188, 21.756], [2.622, 3.588, 23.77], [9.621, 6.394, 23.71], [7.869, 6.439, 21.756], [2.85, 3.739, 16.319], [2.612, 9.557, 17.826], [6.12, 6.396, 23.71], [9.622, 3.585, 23.764], [2.61, 0.317, 20.011], [2.624, 10.276, 22.243], [5.911, 9.22, 18.239], [6.122, 1.147, 23.713], [6.122, 5.026, 22.239], [1.398, 8.17, 18.584], [9.439, 7.633, 19.929], [7.991, 6.344, 19.553], [4.469, 1.224, 19.65], [7.872, 9.162, 21.952], [6.122, 10.276, 22.243], [9.623, 8.834, 23.764], [6.123, 3.588, 23.767], [7.907, 0.916, 19.557], [4.37, 6.437, 21.753], [6.426, 7.576, 19.264], [4.072, 8.324, 18.794], [3.939, 3.018, 19.046], [6.036, 5.217, 20.138], [4.372, 3.91, 21.953], [4.372, 7.688, 23.34], [7.754, 4.465, 18.43], [2.697, 9.223, 15.995], [7.872, 2.44, 23.341], [4.392, 4.181, 15.135], [5.852, 3.907, 18.373], [4.372, 9.16, 21.954], [4.413, 5.414, 18.063], [2.582, 4.317, 18.217], [4.507, 6.602, 19.662], [9.624, 10.275, 22.241], [0.876, 9.162, 21.954], [2.622, 5.025, 22.24], [7.872, 3.912, 21.951], [6.091, 8.413, 16.41], [2.644, 5.607, 20.021], [8.934, 6.523, 17.674], [6.337, 2.235, 19.364], [0.886, 5.435, 17.991], [9.622, 1.143, 23.713], [0.871, 6.436, 21.756], [9.693, 5.06, 20.089], [6.057, 10.326, 20.114], [9.74, 9.016, 16.85], [5.518, 3.613, 13.353], [7.084, 5.71, 15.644], [10.061, 6.705, 11.672], [7.799, 1.875, 15.863], [1.092, 0.418, 17.768], [9.569, 6.734, 14.83], [7.881, 5.349, 12.873], [5.929, 7.009, 15.443], [1.761, 6.973, 14.957], [2.829, 4.493, 13.704], [4.612, -0.019, 14.723], [0.928, 2.732, 14.688], [8.845, 5.832, 16.058]]}, "run_times": ["melt and quench of 2 cells with the learned potential PET-MAD, 64 runs (159 atoms): 2,054 to 6,371 s each on 4 vCPUs (AMD EPYC, Intel Xeon).", "r²SCAN relaxation, 125 runs (159 atoms): 105 to 773 s each on 16 vCPUs (AMD EPYC, Intel Xeon).", "HSE06 single point, 4 runs (159 atoms): 440 to 1,208 s each on 16 vCPUs (AMD EPYC, Intel Xeon)."]}